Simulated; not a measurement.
{"formula": "YAl4Sn", "space_group": "F-43m", "property": "orbital make-up of the electronic states", "method": {"name": "r²SCAN, with Löwdin's projections of the states", "program": "our DFT code", "known_error": "In our tests on 61 crystals, our DFT code and VASP agreed within 0.05 eV on a centre and 1 point on a share nine times in ten, but another choice of orbitals often changes a share by 10 to 60% of itself, and typically moves a centre by 0.1 eV, or by 0.3 for an early metal's d and 0.7 for a metal's p."}, "notes": ["Our DFT code projects the states on free atoms' orbitals, made orthogonal by Löwdin's method, and our own script averages over energy, so counts and shares are approximate.", "A shell's centre is the mean energy of the middle 80% of its filled states, over all its element's atoms, and its marks are the means around their 10% and 90% points. Its count includes its share of the bonds, so a formally empty shell has one too.", "Energies are from the Fermi level, and states are counted down to −17 eV. A shell may have gaps between its marks, so its centre is a mean and needn't be a level. Weight in a distant band can pull a mark far out, and the centre too.", "Densities of states are of both spins, and are converged to about 5%, except beside narrow peaks and in dips. Those at the Fermi level are averaged over about 0.1 eV, so beside a steep edge they take in its tail.", "The rest of the states lies in shells that aren't named, such as most elements' outer s, or in no orbital, as between the atoms. Most metals' empty p shells aren't projected on, so their neighbours' counts and shares take in part of that weight.", "The d shell of Y is wide enough to take in part of the neighbours' states, so its weight in the filled states and at the Fermi level can be too high.", "These states are calculated without spin–orbit coupling, which would split Sn 5p."], "values": {"filled_shells": {"Y 4d": {"electrons_per_atom": 2.3, "centre_eV": -1.99, "lower_mark_eV": -6.5, "upper_mark_eV": -0.2}, "Al 3p": {"electrons_per_atom": 2.1, "centre_eV": -3.54, "lower_mark_eV": -8.1, "upper_mark_eV": -0.5}, "Sn 5s": {"electrons_per_atom": 1.5, "centre_eV": -6.19, "lower_mark_eV": -9.6, "upper_mark_eV": -1.2}, "Sn 5p": {"electrons_per_atom": 2.2, "centre_eV": -3.35, "lower_mark_eV": -7.0, "upper_mark_eV": -0.6}}, "states_at_the_fermi_level_per_eV_per_atom": 0.55, "mean_states_per_eV_per_atom_in_ranges_from_the_fermi_level": {"−1.5 to 0 eV": 0.54, "−0.3 to 0 eV": 0.68, "0 to 0.3 eV": 0.45, "0 to 1.5 eV": 0.44}, "shares_at_the_fermi_level_percent": {"Al 3p": 39, "Y 4d": 37, "Sn 5p": 11, "Sn 5s": 2, "the rest": 12}, "states_at_the_fermi_level_per_eV_per_atom_of_its_element": {"Y 4d": 1.21, "Al 3p": 0.32, "Sn 5s": 0.073, "Sn 5p": 0.36}}, "structure": {"cell": {"a": 7.81}, "sites": [["Y", "4a", 0, 0, 0], ["Al", "16e", 0.625, 0.625, 0.625], ["Sn", "4c", 0.25, 0.25, 0.25]], "relaxed_in": "r²SCAN", "starting_structure": "a calculated one from the Alexandria database"}, "ground_state": {"method": "r²SCAN", "program": "our DFT code", "energy_above_hull_meV_per_atom": 109, "magnetic_order": "none"}, "notes_on_the_results": {"notes": ["Within 1.5 eV of the Fermi level the density of states, per eV and atom and averaged over about 0.1 eV, is highest (0.69) at −0.15 eV. It stays above half of that from −1.28 to +0.38 eV. Within 1.5 eV of the Fermi level it is lowest (0.28) at +0.55 eV."]}, "run_times": {"this_property": ["Our DFT code, r²SCAN single point with density of states (6 atoms, 8×8×8 k-mesh, 15×15×15 k-mesh for the density of states): 20 s on 4 vCPUs (AMD EPYC)."]}}